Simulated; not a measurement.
{"formula": "CaSn2O4", "space_group": "Imma", "property": "Seebeck coefficient against doping and temperature", "of": {"carriers": "holes"}, "method": {"name": "Boltzmann equation at a constant relaxation time, on HSE06's bands with spin–orbit coupling, as our own script fitted them to its levels and r²SCAN's", "program": "The DFT code and BoltzTraP2 26.3.1", "known_error": "In our only tests with gaps over 1 eV in r²SCAN, on three oxides and TiCoSb, whose gaps reach 2.2 eV, it fell short of all 14 measured coefficients, typically by a third."}, "notes": ["BoltzTraP2 interpolated the bands from 275 k-points that symmetry leaves distinct, and misses further points near the edges by about 1 meV.", "Each mass is that of one parabolic band with as many holes and the same conductivity or Seebeck coefficient.", "The values without an axis are for grains of all orientations side by side.", "While one sign of carrier conducts, the coefficient depends on how the relaxation time changes with energy, and not on its length. The second set of values has scattering in proportion to the density of states, which in doped crystals missed measurements by more, nearly always falling short, and sometimes had the wrong sign.", "The highest power factor is sought among the dopings of 10¹⁷ to 10²¹ per cm³ that give the coefficient the carriers' own sign, and leave the Fermi level within 0.5 eV of the gap.", "Doping only moves the Fermi level in the static crystal's bands, which is crude at 10²¹ per cm³. Phonon drag and polarons are left out, and whether the crystal can be so doped or so heated isn't calculated.", "The remaining notes are on the crystal's structure and ground state.", "The gap in r²SCAN is typically 20 to 30% too narrow, by our tests."], "caution": "The crystal's structure or ground state is in some doubt; see the notes after the results.", "values": {"net_doping_per_cm3": [1e+18, 1e+19, 1e+20, 1e+21], "seebeck_coefficient_microvolt_per_K": {"300 K": [543, 346, 166, 54], "600 K": [644, 446, 254, 96], "900 K": [698, 500, 305, 127]}, "seebeck_coefficient_with_scattering_by_density_of_states_microvolt_per_K": {"300 K": [481, 286, 112, 38], "600 K": [579, 382, 193, 70], "900 K": [642, 444, 252, 100]}, "seebeck_coefficient_by_axis_microvolt_per_K": {"a": {"300 K": [547, 350, 170, 60], "600 K": [653, 455, 264, 106], "900 K": [710, 512, 317, 138]}, "b": {"300 K": [547, 350, 170, 56], "600 K": [649, 452, 260, 96], "900 K": [702, 504, 308, 126]}, "c": {"300 K": [527, 330, 146, 25], "600 K": [610, 412, 219, 65], "900 K": [661, 463, 268, 101]}}, "conductivity_over_relaxation_time_1e18_per_ohm_m_s": {"300 K": [0.033, 0.33, 3.1, 25], "600 K": [0.029, 0.29, 2.8, 24], "900 K": [0.027, 0.27, 2.6, 23]}, "conductivity_over_relaxation_time_by_axis_1e18_per_ohm_m_s": {"a": {"300 K": [0.023, 0.23, 2.2, 20], "600 K": [0.021, 0.21, 2.1, 20], "900 K": [0.02, 0.2, 2.0, 19]}, "b": {"300 K": [0.057, 0.56, 5.5, 48], "600 K": [0.052, 0.52, 5.2, 46], "900 K": [0.049, 0.49, 4.8, 44]}, "c": {"300 K": [0.019, 0.19, 1.7, 7.8], "600 K": [0.014, 0.14, 1.3, 7.4], "900 K": [0.011, 0.11, 1.0, 6.9]}}, "fermi_level_below_the_valence_band_top_eV": {"300 K": [-0.1, -0.04, 0.04, 0.2], "600 K": [-0.26, -0.14, -0.01, 0.19], "900 K": [-0.44, -0.26, -0.07, 0.17]}, "conductivity_mass_in_electron_masses": {"300 K": [0.86, 0.86, 0.89, 1.1], "600 K": [0.96, 0.97, 0.99, 1.2], "900 K": [1.1, 1.1, 1.1, 1.2]}, "seebeck_mass_in_electron_masses": {"300 K": [1.5, 1.5, 1.5, 1.8], "600 K": [1.6, 1.6, 1.6, 1.7], "900 K": [1.6, 1.6, 1.6, 1.6]}, "highest_power_factor_over_relaxation_time_1e10_W_per_m_K2_s": {"300 K": 9.1, "600 K": 25, "900 K": 39}, "doping_at_that_power_factor_per_cm3": {"300 K": 2e+20, "600 K": 5e+20, "900 K": 7e+20}, "seebeck_coefficient_at_that_power_factor_microvolt_per_K": {"300 K": 120, "600 K": 143, "900 K": 157}, "gap_of_these_bands_eV": 2.36}, "structure": {"cell": {"a": 6.241, "b": 7.549, "c": 9.138}, "sites": [["Ca", "4a", 0, 0, 0], ["Sn", "4c", 0.25, 0.25, 0.25], ["Sn", "4e", 0, 0.25, 0.6297], ["O", "8h", 0, 0.0687, 0.2475], ["O", "8i", 0.2452, 0.25, 0.0195]], "relaxed_in": "r²SCAN", "starting_structure": "a calculated one from the Alexandria database"}, "ground_state": {"method": "r²SCAN", "program": "dft", "energy_above_hull_meV_per_atom": 119, "magnetic_order": "none"}, "notes_on_the_results": {"notes": ["The bands are r²SCAN's, corrected by a fit to HSE06's own levels at 38 k-points. Near the edges the fit misses a point that is left out of it by about 1 meV, on average.", "The bands have a gap of 2.36 eV, against a gap of 1.84 eV in r²SCAN with spin–orbit coupling.", "Within 0.3 eV of their top, the valence bands have maxima at a point near k = (0, 0.61, 0) (2 valleys). Here k is in the reciprocal axes of the conventional cell. Valleys with a barrier of under 15 meV between them count as one.", "The remaining notes are on the crystal's structure and ground state.", "Learned potentials relaxed some other structures of this formula and put them higher, and DFT didn't calculate them, so one may still be lower."]}, "run_times": {"this_property": ["r²SCAN+SOC single point with band energies, 5 runs (14 atoms, 45 k-points): from 7 s (bands at 8 k-points) to 44 s (bands at 111 k-points) on 16 vCPUs, summing to 2.2 min.", "Gaussian-process model of a hybrid's correction to the bands, 3 runs: 1 s each on 4 vCPUs (AMD EPYC), summing to 3 s.", "HSE06+SOC single point with band energies, 2 runs (14 atoms, 3×3×3 k-mesh, light settings): 82 s (bands at 12 k-points) and 2.4 min (bands at 18 k-points) on 16 vCPUs (AMD EPYC).", "BoltzTraP2, band interpolation and Boltzmann transport (14 atoms, 4 bands, 275 irreducible k-points): 4 s on 4 vCPUs (AMD EPYC).", "BoltzTraP2, band interpolation and search for valleys (14 atoms, 4 bands, 275 irreducible k-points): 2 s on 4 vCPUs (AMD EPYC).", "Together these used 97 vCPU-minutes."]}}